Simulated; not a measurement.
{"formula": "Ca2PdCu3Sn4", "space_group": "P-4m2", "property": "Bader charges", "method": {"name": "r²SCAN, with Bader's analysis of the density", "program": "our DFT code", "known_error": "In our tests on over 100 crystals, our DFT code's and VASP's mean charges of an element differed by 0.01 e in the median, and by about 0.3 e at most, in perchlorates, where our DFT code's match a calculation with all the electrons."}, "notes": ["Sites are numbered by element in the order of the structure's list, and are given only where an element's atoms differ by 0.05 e or more.", "A Bader charge is not an oxidation state: in a salt it's usually smaller, and in an alloy it also counts how the atoms share the space.", "Our own script averages the atoms' charges, and gives any maximum of the density on a bond between two like atoms of a non-metal or metalloid to those atoms.", "Electrons between the atoms, as in an electride, count as an atom's unless the density has a maximum there.", "The values leave out spin–orbit coupling."], "structure": {"cell": {"a": 4.481, "c": 10.666}, "sites": [["Ca", "2g", 0, 0.5, 0.2396], ["Pd", "1a", 0, 0, 0], ["Cu", "1b", 0.5, 0.5, 0], ["Cu", "2g", 0, 0.5, 0.6343], ["Sn", "1c", 0.5, 0.5, 0.5], ["Sn", "1d", 0, 0, 0.5], ["Sn", "2g", 0, 0.5, 0.8715]], "relaxed_in": "r²SCAN", "starting_structure": "a calculated one from the Alexandria database"}, "values": {"mean_charges_e": {"Ca": 1.43, "Pd": -0.86, "Cu": -0.44, "Sn": -0.17}, "charges_of_unlike_sites_e": {"Cu1": -0.31, "Cu2": -0.5}, "mean_basin_volumes_Å3": {"Ca": 15.1, "Pd": 23.1, "Cu": 18.5, "Sn": 26.4}}, "ground_state": {"method": "r²SCAN", "program": "our DFT code", "energy_above_hull_meV_per_atom": 47, "magnetic_order": "none"}, "run_times": {"this_property": ["Our DFT code, r²SCAN single point with Bader charges (10 atoms, 384 k-points): 46 s on 4 vCPUs (AMD EPYC)."]}}